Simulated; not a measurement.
{"material": "amorphous Zn₀.₇Ti₀.₃O₁.₃ on GaN", "family": "amorphous insulators on GaN and silicon carbide", "design": {"channel": "GaN", "host": "Zn", "guest": "Ti", "share": 0.3, "nitrogen": 0}, "what": "one periodic stack of amorphous Zn₀.₇Ti₀.₃O₁.₃ and GaN(0001), with two interfaces", "formula": "Ga120Ti17Zn40H18N120O83", "method": "Quenched from the melt with the learned potential PET-MAD, and partly relaxed in r²SCAN with the channel's inner planes held. The barriers use this stack's line-up, HSE06 edges for the channel, and dielectric-dependent PBE0 edges for the vibrating glass. The channel is two mirrored halves, whose backs are capped with hydrogen and face each other across a gap.", "check_against_measurements": {"summary": "Barriers for holes were compared with 18 photoemission values from three groups, mostly of simple oxides on GaN. A change of insulator within one group's values was 0.63 eV off, against 1.03 eV for predicting no change, but among the metal oxides alone it was hardly better than predicting no change. Barriers for electrons failed the same check (1.6 eV off, no better than no change), and oxynitrides, the interface's own dipole and the other properties are unchecked.", "properties": {"barrier for holes": {"bar": "missed, with an error in a change of 0.63 eV, where 0.5 was allowed and predicting no change gives 1.03", "least_change_taken_as_resolved": "0.65 eV"}}, "failed": {"barrier for electrons": "an error in a change of 1.63 eV, against a bar of 0.50 and 1.60 for predicting no change"}}, "known_limit": "Against 12 measured cases on GaN and SiC, ten of this method's conduction edges were within about 0.8 eV, as often high as low. MgO's was about 3 eV too low, and that of an oxide of Al and Ti 1.5 eV too high. So a change in the barrier for electrons between insulators was no better than predicting none.", "caveats": ["By our own rule, a cell is partly crystallised if its cations' strongest Bragg peak is over half a perfect crystal's. Glassy ones have 0.15 to 0.4 of it, and some lie between.", "The hybrid's gaps of these glasses can miss those of real films by about 2 eV either way. Silica's is 9.9 eV against a measured 8.9 (Afanas'ev and Stesmans, 2000), and MgO's barriers on GaN are 2.3 eV for holes and 0.1 for electrons, against a measured 1.2 and 2.8 (Supardan and colleagues, 2019)."], "against_photoemission": "This very pair wasn't compared. In the check's ZnO on GaN, the barrier for holes is 0.71 eV below one group's measured value. This design may miss by another amount.", "quench_ps": 15.0, "partly_crystallised": false, "strongest_bragg_peak_of_the_cations": 0.402, "barriers_ev": {"electrons": 0.078, "holes": 1.196}, "r2scan_gap_at_one_k_point_ev": 1.963, "largest_force_left_ev_angstrom": 0.093, "structure_from_learned_potential": {"lattice_angstrom": [[9.567, 5.524, 0.0], [-9.567, 5.524, 0.0], [0.0, 0.0, 48.299]], "sites_fractional": [["Ga", 0.9997, 0.5019, 0.5815], ["Ga", 0.1688, 0.837, 0.5817], ["Ga", 0.0005, 0.005, 0.5805], ["Ga", 0.1651, 0.3344, 0.5806], ["Ga", 0.3336, 0.6681, 0.5805], ["Ga", 0.3345, 0.1714, 0.5805], ["Ga", 0.5034, 0.5038, 0.579], ["Ga", 0.6683, 0.8393, 0.5802], ["Ga", 0.5031, 0.0045, 0.5801], ["Ga", 0.6687, 0.3358, 0.581], ["Ga", 0.8348, 0.6722, 0.581], ["Ga", 0.8343, 0.1704, 0.5805], ["N", 0.1664, 0.669, 0.5681], ["N", 0.3345, 0.0033, 0.5679], ["N", 0.1676, 0.1695, 0.5672], ["N", 0.3328, 0.5009, 0.5675], ["N", 0.4997, 0.8354, 0.5674], ["N", 0.5026, 0.3354, 0.5671], ["N", 0.6696, 0.6729, 0.5671], ["N", 0.8345, 0.0044, 0.567], ["N", 0.6687, 0.1705, 0.567], ["N", 0.8342, 0.5045, 0.568], ["N", 0.0026, 0.8378, 0.5681], ["N", 0.0005, 0.3367, 0.5674], ["Ga", 0.1664, 0.6669, 0.5276], ["Ga", 0.3333, 0.0002, 0.5274], ["Ga", 0.1668, 0.167, 0.5271], ["Ga", 0.3329, 0.4999, 0.5271], ["Ga", 0.5, 0.8335, 0.5271], ["Ga", 0.5005, 0.3332, 0.527], ["Ga", 0.6676, 0.6678, 0.527], ["Ga", 0.8336, 0.0007, 0.527], ["Ga", 0.6671, 0.1673, 0.527], ["Ga", 0.8335, 0.5005, 0.5275], ["Ga", 0.0005, 0.8339, 0.5275], ["Ga", 0.0, 0.3338, 0.5272], ["N", 0.0, 0.5, 0.5139], ["N", 0.1667, 0.8333, 0.5139], ["N", 0.0, 0.0, 0.5139], ["N", 0.1667, 0.3333, 0.5139], ["N", 0.3333, 0.6667, 0.5139], ["N", 0.3333, 0.1667, 0.5139], ["N", 0.5, 0.5, 0.5139], ["N", 0.6667, 0.8333, 0.5139], ["N", 0.5, 0.0, 0.5139], ["N", 0.6667, 0.3333, 0.5139], ["N", 0.8333, 0.6667, 0.5139], ["N", 0.8333, 0.1667, 0.5139], ["Ga", 0.0, 0.5, 0.4734], ["Ga", 0.1667, 0.8333, 0.4734], ["Ga", 0.0, 0.0, 0.4734], ["Ga", 0.1667, 0.3333, 0.4734], ["Ga", 0.3333, 0.6667, 0.4734], ["Ga", 0.3333, 0.1667, 0.4734], ["Ga", 0.5, 0.5, 0.4734], ["Ga", 0.6667, 0.8333, 0.4734], ["Ga", 0.5, 0.0, 0.4734], ["Ga", 0.6667, 0.3333, 0.4734], ["Ga", 0.8333, 0.6667, 0.4734], ["Ga", 0.8333, 0.1667, 0.4734], ["N", 0.1667, 0.6667, 0.4601], ["N", 0.3333, 1.0, 0.4601], ["N", 0.1667, 0.1667, 0.4601], ["N", 0.3333, 0.5, 0.4601], ["N", 0.5, 0.8333, 0.4601], ["N", 0.5, 0.3333, 0.4601], ["N", 0.6667, 0.6667, 0.4601], ["N", 0.8333, 1.0, 0.4601], ["N", 0.6667, 0.1667, 0.4601], ["N", 0.8333, 0.5, 0.4601], ["N", 0.0, 0.8333, 0.4601], ["N", 1.0, 0.3333, 0.4601], ["Ga", 0.1667, 0.6667, 0.4196], ["Ga", 0.3333, 1.0, 0.4196], ["Ga", 0.1667, 0.1667, 0.4196], ["Ga", 0.3333, 0.5, 0.4196], ["Ga", 0.5, 0.8333, 0.4196], ["Ga", 0.5, 0.3333, 0.4196], ["Ga", 0.6667, 0.6667, 0.4196], ["Ga", 0.8333, 1.0, 0.4196], ["Ga", 0.6667, 0.1667, 0.4196], ["Ga", 0.8333, 0.5, 0.4196], ["Ga", 0.0, 0.8333, 0.4196], ["Ga", 1.0, 0.3333, 0.4196], ["N", 0.0, 0.5, 0.4063], ["N", 0.1667, 0.8333, 0.4063], ["N", 0.0, 0.0, 0.4063], ["N", 0.1667, 0.3333, 0.4063], ["N", 0.3333, 0.6667, 0.4063], ["N", 0.3333, 0.1667, 0.4063], ["N", 0.5, 0.5, 0.4063], ["N", 0.6667, 0.8333, 0.4063], ["N", 0.5, 0.0, 0.4063], ["N", 0.6667, 0.3333, 0.4063], ["N", 0.8333, 0.6667, 0.4063], ["N", 0.8333, 0.1667, 0.4063], ["Ga", 0.0, 0.5, 0.3658], ["Ga", 0.1667, 0.8333, 0.3658], ["Ga", 0.0, 0.0, 0.3658], ["Ga", 0.1667, 0.3333, 0.3658], ["Ga", 0.3333, 0.6667, 0.3658], ["Ga", 0.3333, 0.1667, 0.3658], ["Ga", 0.5, 0.5, 0.3658], ["Ga", 0.6667, 0.8333, 0.3658], ["Ga", 0.5, 0.0, 0.3658], ["Ga", 0.6667, 0.3333, 0.3658], ["Ga", 0.8333, 0.6667, 0.3658], ["Ga", 0.8333, 0.1667, 0.3658], ["N", 0.1667, 0.6667, 0.3526], ["N", 0.3333, 1.0, 0.3526], ["N", 0.1667, 0.1667, 0.3526], ["N", 0.3333, 0.5, 0.3526], ["N", 0.5, 0.8333, 0.3526], ["N", 0.5, 0.3333, 0.3526], ["N", 0.6667, 0.6667, 0.3526], ["N", 0.8333, 1.0, 0.3526], ["N", 0.6667, 0.1667, 0.3526], ["N", 0.8333, 0.5, 0.3526], ["N", 0.0, 0.8333, 0.3526], ["N", 1.0, 0.3333, 0.3526], ["H", 0.3333, 1.0, 0.3315], ["H", 0.1667, 0.1667, 0.3315], ["H", 0.3333, 0.5, 0.3315], ["H", 0.5, 0.8333, 0.3315], ["H", 0.6667, 0.6667, 0.3315], ["H", 0.6667, 0.1667, 0.3315], ["H", 0.8333, 0.5, 0.3315], ["H", 0.0, 0.8333, 0.3315], ["H", 1.0, 0.3333, 0.3315], ["Ga", 0.0054, 0.4992, 0.9991], ["Ga", 0.167, 0.8291, 0.0006], ["Ga", 0.0017, 0.9982, 0.0005], ["Ga", 0.168, 0.3331, 0.0014], ["Ga", 0.3373, 0.6696, 0.0003], ["Ga", 0.3331, 0.1656, 0.9992], ["Ga", 0.501, 0.4996, 0.9999], ["Ga", 0.664, 0.8322, 0.9997], ["Ga", 0.4995, 0.9986, 0.9997], ["Ga", 0.6692, 0.3355, 0.999], ["Ga", 0.8381, 0.6689, 0.9993], ["Ga", 0.8385, 0.1675, 0.9999], ["N", 0.1689, 0.6646, 0.0137], ["N", 0.333, 0.999, 0.0131], ["N", 0.1672, 0.1658, 0.0137], ["N", 0.3365, 0.5013, 0.0133], ["N", 0.5012, 0.8347, 0.0141], ["N", 0.5006, 0.3326, 0.0128], ["N", 0.6687, 0.6668, 0.0125], ["N", 0.8332, 0.998, 0.013], ["N", 0.6691, 0.1678, 0.0116], ["N", 0.8384, 0.5013, 0.0123], ["N", 0.0018, 0.832, 0.0135], ["N", 0.0016, 0.3336, 0.014], ["Ga", 0.1669, 0.6661, 0.0538], ["Ga", 0.3333, 0.9999, 0.0535], ["Ga", 0.167, 0.1664, 0.0538], ["Ga", 0.3341, 0.5005, 0.0537], ["Ga", 0.5002, 0.8336, 0.0539], ["Ga", 0.4999, 0.3331, 0.0533], ["Ga", 0.6671, 0.6669, 0.0533], ["Ga", 0.8333, 0.9997, 0.0535], ["Ga", 0.667, 0.1669, 0.053], ["Ga", 0.8345, 0.5003, 0.0531], ["Ga", 0.0002, 0.833, 0.0538], ["Ga", 0.0002, 0.3337, 0.054], ["N", 0.0, 0.5, 0.067], ["N", 0.1667, 0.8333, 0.067], ["N", 0.0, 0.0, 0.067], ["N", 0.1667, 0.3333, 0.067], ["N", 0.3333, 0.6667, 0.067], ["N", 0.3333, 0.1667, 0.067], ["N", 0.5, 0.5, 0.067], ["N", 0.6667, 0.8333, 0.067], ["N", 0.5, 0.0, 0.067], ["N", 0.6667, 0.3333, 0.067], ["N", 0.8333, 0.6667, 0.067], ["N", 0.8333, 0.1667, 0.067], ["Ga", 0.0, 0.5, 0.1075], ["Ga", 0.1667, 0.8333, 0.1075], ["Ga", 0.0, 0.0, 0.1075], ["Ga", 0.1667, 0.3333, 0.1075], ["Ga", 0.3333, 0.6667, 0.1075], ["Ga", 0.3333, 0.1667, 0.1075], ["Ga", 0.5, 0.5, 0.1075], ["Ga", 0.6667, 0.8333, 0.1075], ["Ga", 0.5, 0.0, 0.1075], ["Ga", 0.6667, 0.3333, 0.1075], ["Ga", 0.8333, 0.6667, 0.1075], ["Ga", 0.8333, 0.1667, 0.1075], ["N", 0.1667, 0.6667, 0.1208], ["N", 0.3333, 1.0, 0.1208], ["N", 0.1667, 0.1667, 0.1208], ["N", 0.3333, 0.5, 0.1208], ["N", 0.5, 0.8333, 0.1208], ["N", 0.5, 0.3333, 0.1208], ["N", 0.6667, 0.6667, 0.1208], ["N", 0.8333, 1.0, 0.1208], ["N", 0.6667, 0.1667, 0.1208], ["N", 0.8333, 0.5, 0.1208], ["N", 0.0, 0.8333, 0.1208], ["N", 1.0, 0.3333, 0.1208], ["Ga", 0.1667, 0.6667, 0.1613], ["Ga", 0.3333, 1.0, 0.1613], ["Ga", 0.1667, 0.1667, 0.1613], ["Ga", 0.3333, 0.5, 0.1613], ["Ga", 0.5, 0.8333, 0.1613], ["Ga", 0.5, 0.3333, 0.1613], ["Ga", 0.6667, 0.6667, 0.1613], ["Ga", 0.8333, 1.0, 0.1613], ["Ga", 0.6667, 0.1667, 0.1613], ["Ga", 0.8333, 0.5, 0.1613], ["Ga", 0.0, 0.8333, 0.1613], ["Ga", 1.0, 0.3333, 0.1613], ["N", 0.0, 0.5, 0.1746], ["N", 0.1667, 0.8333, 0.1746], ["N", 0.0, 0.0, 0.1746], ["N", 0.1667, 0.3333, 0.1746], ["N", 0.3333, 0.6667, 0.1746], ["N", 0.3333, 0.1667, 0.1746], ["N", 0.5, 0.5, 0.1746], ["N", 0.6667, 0.8333, 0.1746], ["N", 0.5, 0.0, 0.1746], ["N", 0.6667, 0.3333, 0.1746], ["N", 0.8333, 0.6667, 0.1746], ["N", 0.8333, 0.1667, 0.1746], ["Ga", 0.0, 0.5, 0.2151], ["Ga", 0.1667, 0.8333, 0.2151], ["Ga", 0.0, 0.0, 0.2151], ["Ga", 0.1667, 0.3333, 0.2151], ["Ga", 0.3333, 0.6667, 0.2151], ["Ga", 0.3333, 0.1667, 0.2151], ["Ga", 0.5, 0.5, 0.2151], ["Ga", 0.6667, 0.8333, 0.2151], ["Ga", 0.5, 0.0, 0.2151], ["Ga", 0.6667, 0.3333, 0.2151], ["Ga", 0.8333, 0.6667, 0.2151], ["Ga", 0.8333, 0.1667, 0.2151], ["N", 0.1667, 0.6667, 0.2283], ["N", 0.3333, 1.0, 0.2283], ["N", 0.1667, 0.1667, 0.2283], ["N", 0.3333, 0.5, 0.2283], ["N", 0.5, 0.8333, 0.2283], ["N", 0.5, 0.3333, 0.2283], ["N", 0.6667, 0.6667, 0.2283], ["N", 0.8333, 1.0, 0.2283], ["N", 0.6667, 0.1667, 0.2283], ["N", 0.8333, 0.5, 0.2283], ["N", 0.0, 0.8333, 0.2283], ["N", 1.0, 0.3333, 0.2283], ["H", 0.3333, 1.0, 0.2495], ["H", 0.1667, 0.1667, 0.2495], ["H", 0.3333, 0.5, 0.2495], ["H", 0.5, 0.8333, 0.2495], ["H", 0.6667, 0.6667, 0.2495], ["H", 0.6667, 0.1667, 0.2495], ["H", 0.8333, 0.5, 0.2495], ["H", 0.0, 0.8333, 0.2495], ["H", 1.0, 0.3333, 0.2495], ["Zn", 0.0023, 0.835, 0.9381], ["O", 0.0963, 0.8256, 0.8624], ["O", 0.8254, 0.523, 0.8446], ["O", 0.7071, 0.9234, 0.8004], ["O", 0.1408, 0.1594, 0.6645], ["O", 0.9959, 0.014, 0.6187], ["O", 0.7076, 0.255, 0.8715], ["Ti", 0.8228, 0.8344, 0.6436], ["O", 0.6315, 0.3574, 0.7778], ["O", 0.3341, 0.3493, 0.7078], ["Zn", 0.0225, 0.1105, 0.8836], ["O", 0.6747, 0.7033, 0.6608], ["Ti", 0.6724, 0.5174, 0.9459], ["Zn", 0.3387, 0.5075, 0.9476], ["O", 0.5708, 0.0695, 0.8147], ["O", 0.6929, 0.1763, 0.661], ["Ti", 0.4625, 0.6917, 0.7465], ["O", 0.9949, 0.5011, 0.7748], ["O", 0.3561, 0.5064, 0.6604], ["O", 0.5338, 0.394, 0.6687], ["O", 0.5014, 0.1049, 0.7208], ["Zn", 0.5003, 0.176, 0.6375], ["Zn", 0.0037, 0.6722, 0.6413], ["Zn", 0.9743, 0.3227, 0.7693], ["O", 0.6728, 0.8534, 0.6187], ["Zn", 0.4584, 0.9916, 0.6877], ["Zn", 0.7687, 0.1468, 0.8935], ["O", 0.1753, 0.841, 0.6204], ["Zn", 0.7687, 0.3916, 0.905], ["Zn", 0.6699, 0.5021, 0.6371], ["Ti", 0.7355, 0.0942, 0.7978], ["O", 0.7363, 0.165, 0.7625], ["O", 0.8929, 0.3284, 0.9135], ["O", 0.3385, 0.8111, 0.9203], ["O", 0.9126, 0.2285, 0.8069], ["O", 0.8836, 0.1817, 0.9623], ["O", 0.4824, 0.7485, 0.8339], ["Zn", 0.0244, 0.8841, 0.698], ["Zn", 0.4734, 0.857, 0.804], ["Zn", 0.3423, 0.3529, 0.6352], ["Zn", 0.6742, 0.7724, 0.8252], ["Ti", 0.7413, 0.8497, 0.888], ["Zn", 0.3395, 0.8323, 0.637], ["Ti", 0.0125, 0.3244, 0.9393], ["O", 0.5129, 0.8903, 0.6629], ["O", 0.8631, 0.8727, 0.9148], ["O", 0.5578, 0.7762, 0.8993], ["O", 0.2427, 0.6622, 0.8707], ["Ti", 0.2002, 0.493, 0.8799], ["Zn", 0.3108, 0.2761, 0.8479], ["Zn", 0.8321, 0.4953, 0.7607], ["Zn", 0.9878, 0.7832, 0.7516], ["O", 0.9889, 0.8479, 0.6605], ["Ti", 0.3103, 0.9852, 0.7405], ["O", 0.156, 0.325, 0.6191], ["O", 0.4484, 0.5317, 0.7634], ["O", 0.8328, 0.1744, 0.6189], ["O", 0.1661, 0.667, 0.6648], ["Zn", 0.503, 0.6683, 0.6366], ["Zn", 0.3979, 0.5473, 0.829], ["Zn", 0.1741, 0.0073, 0.6392], ["Ti", 0.0114, 0.1703, 0.644], ["O", 0.1202, 0.1461, 0.8508], ["O", 0.6471, 0.5798, 0.7102], ["O", 0.3361, 0.6684, 0.6189], ["O", 0.1871, 0.9567, 0.9142], ["O", 0.5844, 0.5685, 0.8167], ["Zn", 0.8863, 0.3981, 0.8527], ["O", 0.18, 0.3369, 0.9632], ["Zn", 0.3126, 0.187, 0.688], ["O", 0.3955, 0.9514, 0.871], ["O", 0.6666, 0.0212, 0.9224], ["Zn", 0.0675, 0.2623, 0.8304], ["Zn", 0.9114, 0.711, 0.8565], ["O", 0.6504, 0.8501, 0.9618], ["Ti", 0.8461, 0.34, 0.6449], ["O", 0.8197, 0.0283, 0.8735], ["O", 0.8337, 0.0079, 0.6587], ["Zn", 0.524, 0.1265, 0.8576], ["Zn", 0.3174, 0.9896, 0.9452], ["Ti", 0.1553, 0.6838, 0.7023], ["O", 0.6885, 0.5001, 0.9096], ["O", 0.834, 0.6828, 0.6196], ["O", 0.1449, 0.5466, 0.7248], ["O", 0.5129, 0.0112, 0.6183], ["O", 0.4162, 0.6217, 0.7114], ["O", 0.3316, 0.4536, 0.866], ["Zn", 0.1782, 0.5074, 0.6425], ["Zn", 0.6118, 0.5303, 0.7783], ["O", 0.309, 0.8494, 0.7142], ["Zn", 0.2226, 0.4328, 0.7161], ["O", 0.5126, 0.509, 0.6167], ["O", 0.7679, 0.7606, 0.858], ["O", 0.9364, 0.912, 0.7305], ["O", 0.8381, 0.4863, 0.6631], ["Ti", 0.2125, 0.8433, 0.8889], ["O", 0.6343, 0.8195, 0.7454], ["O", 0.476, 0.264, 0.8383], ["O", 0.3177, 0.1509, 0.9614], ["O", 0.0705, 0.6746, 0.912], ["O", 0.6733, 0.3342, 0.6196], ["O", 0.3346, 0.1819, 0.6189], ["O", 0.5079, 0.5098, 0.9602], ["O", 0.1084, 0.2788, 0.7503], ["O", 0.3676, 0.7489, 0.7722], ["O", 0.1945, 0.4969, 0.9193], ["Ti", 0.5236, 0.8737, 0.9376], ["O", 0.1531, 0.8008, 0.9623], ["O", 0.738, 0.3733, 0.7274], ["O", 0.3546, 0.0649, 0.6662], ["Zn", 0.498, 0.1999, 0.8023], ["O", 0.2098, 0.0527, 0.7218], ["O", 0.3489, 0.6769, 0.962], ["O", 0.8013, 0.6541, 0.7627], ["O", 0.0116, 0.7095, 0.7127], ["Ti", 0.4786, 0.5072, 0.6898], ["Zn", 0.1686, 0.6582, 0.7655], ["Zn", 0.4436, 0.801, 0.8712], ["O", 0.9936, 0.3227, 0.6603], ["Ti", 0.1744, 0.665, 0.9389], ["Ti", 0.6711, 0.0154, 0.6436], ["Zn", 0.7439, 0.7461, 0.7315], ["O", 0.674, 0.3718, 0.9614], ["O", 0.9919, 0.4953, 0.6199], ["Ti", 0.6176, 0.2239, 0.7476], ["Zn", 0.273, 0.3802, 0.7737], ["O", 0.1728, 0.8417, 0.7622], ["O", 0.4202, 0.1072, 0.768], ["Zn", 0.6373, 0.4553, 0.8378], ["Zn", 0.164, 0.1593, 0.9458], ["O", 0.0399, 0.4937, 0.961], ["O", 0.4758, 0.9804, 0.9618], ["O", 0.2552, 0.3716, 0.812], ["O", 0.8326, 0.6715, 0.9603], ["Zn", 0.7253, 0.4704, 0.695], ["O", 0.0008, 0.9885, 0.9623], ["Zn", 0.0677, 0.1013, 0.7372], ["O", 0.0542, 0.1978, 0.9185], ["O", 0.0391, 0.3756, 0.8594], ["Zn", 0.8347, 0.9898, 0.9453]]}, "structure_after_r2scan": {"lattice_angstrom": [[9.567, 5.524, 0.0], [-9.567, 5.524, 0.0], [0.0, 0.0, 48.299]], "sites_fractional": [["Ga", 0.9964, 0.4989, 0.5817], ["Ga", 0.1667, 0.8349, 0.5817], ["Ga", 0.9981, 0.0027, 0.5806], ["Ga", 0.1634, 0.3326, 0.581], ["Ga", 0.3316, 0.6657, 0.581], ["Ga", 0.3323, 0.1691, 0.5811], ["Ga", 0.5014, 0.5017, 0.5798], ["Ga", 0.666, 0.8367, 0.5805], ["Ga", 0.5015, 0.003, 0.5803], ["Ga", 0.666, 0.3334, 0.5815], ["Ga", 0.8328, 0.6695, 0.5814], ["Ga", 0.8318, 0.1677, 0.5806], ["N", 0.1643, 0.6665, 0.5685], ["N", 0.3327, 0.0016, 0.5681], ["N", 0.1657, 0.1679, 0.5676], ["N", 0.3315, 0.4992, 0.5679], ["N", 0.4977, 0.8334, 0.5677], ["N", 0.5002, 0.3336, 0.5676], ["N", 0.6677, 0.6706, 0.5676], ["N", 0.8321, 0.002, 0.5672], ["N", 0.6669, 0.169, 0.5672], ["N", 0.8316, 0.502, 0.5682], ["N", 0.0006, 0.8357, 0.5683], ["N", 0.9986, 0.3346, 0.5677], ["Ga", 0.1662, 0.6666, 0.5277], ["Ga", 0.3331, 0.0002, 0.5275], ["Ga", 0.1667, 0.167, 0.5273], ["Ga", 0.3328, 0.4998, 0.5273], ["Ga", 0.4997, 0.8333, 0.5273], ["Ga", 0.5003, 0.3331, 0.5273], ["Ga", 0.6673, 0.6675, 0.5272], ["Ga", 0.8332, 0.0004, 0.5271], ["Ga", 0.6669, 0.1672, 0.5271], ["Ga", 0.833, 0.5002, 0.5276], ["Ga", 0.0002, 0.8336, 0.5276], ["Ga", 0.9999, 0.3336, 0.5274], ["N", 0.0, 0.5, 0.5139], ["N", 0.1667, 0.8333, 0.5139], ["N", 0.0, 0.0, 0.5139], ["N", 0.1667, 0.3333, 0.5139], ["N", 0.3333, 0.6667, 0.5139], ["N", 0.3333, 0.1667, 0.5139], ["N", 0.5, 0.5, 0.5139], ["N", 0.6667, 0.8333, 0.5139], ["N", 0.5, 0.0, 0.5139], ["N", 0.6667, 0.3333, 0.5139], ["N", 0.8333, 0.6667, 0.5139], ["N", 0.8333, 0.1667, 0.5139], ["Ga", 0.0, 0.5, 0.4734], ["Ga", 0.1667, 0.8333, 0.4734], ["Ga", 0.0, 0.0, 0.4734], ["Ga", 0.1667, 0.3333, 0.4734], ["Ga", 0.3333, 0.6667, 0.4734], ["Ga", 0.3333, 0.1667, 0.4734], ["Ga", 0.5, 0.5, 0.4734], ["Ga", 0.6667, 0.8333, 0.4734], ["Ga", 0.5, 0.0, 0.4734], ["Ga", 0.6667, 0.3333, 0.4734], ["Ga", 0.8333, 0.6667, 0.4734], ["Ga", 0.8333, 0.1667, 0.4734], ["N", 0.1667, 0.6667, 0.4601], ["N", 0.3333, 1.0, 0.4601], ["N", 0.1667, 0.1667, 0.4601], ["N", 0.3333, 0.5, 0.4601], ["N", 0.5, 0.8333, 0.4601], ["N", 0.5, 0.3333, 0.4601], ["N", 0.6667, 0.6667, 0.4601], ["N", 0.8333, 1.0, 0.4601], ["N", 0.6667, 0.1667, 0.4601], ["N", 0.8333, 0.5, 0.4601], ["N", 0.0, 0.8333, 0.4601], ["N", 1.0, 0.3333, 0.4601], ["Ga", 0.1667, 0.6667, 0.4196], ["Ga", 0.3333, 1.0, 0.4196], ["Ga", 0.1667, 0.1667, 0.4196], ["Ga", 0.3333, 0.5, 0.4196], ["Ga", 0.5, 0.8333, 0.4196], ["Ga", 0.5, 0.3333, 0.4196], ["Ga", 0.6667, 0.6667, 0.4196], ["Ga", 0.8333, 1.0, 0.4196], ["Ga", 0.6667, 0.1667, 0.4196], ["Ga", 0.8333, 0.5, 0.4196], ["Ga", 0.0, 0.8333, 0.4196], ["Ga", 1.0, 0.3333, 0.4196], ["N", 0.0, 0.5, 0.4063], ["N", 0.1667, 0.8333, 0.4063], ["N", 0.0, 0.0, 0.4063], ["N", 0.1667, 0.3333, 0.4063], ["N", 0.3333, 0.6667, 0.4063], ["N", 0.3333, 0.1667, 0.4063], ["N", 0.5, 0.5, 0.4063], ["N", 0.6667, 0.8333, 0.4063], ["N", 0.5, 0.0, 0.4063], ["N", 0.6667, 0.3333, 0.4063], ["N", 0.8333, 0.6667, 0.4063], ["N", 0.8333, 0.1667, 0.4063], ["Ga", 0.0, 0.5, 0.3658], ["Ga", 0.1667, 0.8333, 0.3658], ["Ga", 0.0, 0.0, 0.3658], ["Ga", 0.1667, 0.3333, 0.3658], ["Ga", 0.3333, 0.6667, 0.3658], ["Ga", 0.3333, 0.1667, 0.3658], ["Ga", 0.5, 0.5, 0.3658], ["Ga", 0.6667, 0.8333, 0.3658], ["Ga", 0.5, 0.0, 0.3658], ["Ga", 0.6667, 0.3333, 0.3658], ["Ga", 0.8333, 0.6667, 0.3658], ["Ga", 0.8333, 0.1667, 0.3658], ["N", 0.1667, 0.6667, 0.3526], ["N", 0.3333, 1.0, 0.3526], ["N", 0.1667, 0.1667, 0.3526], ["N", 0.3333, 0.5, 0.3526], ["N", 0.5, 0.8333, 0.3526], ["N", 0.5, 0.3333, 0.3526], ["N", 0.6667, 0.6667, 0.3526], ["N", 0.8333, 1.0, 0.3526], ["N", 0.6667, 0.1667, 0.3526], ["N", 0.8333, 0.5, 0.3526], ["N", 0.0, 0.8333, 0.3526], ["N", 1.0, 0.3333, 0.3526], ["H", 0.3333, 1.0, 0.3315], ["H", 0.1667, 0.1667, 0.3315], ["H", 0.3333, 0.5, 0.3315], ["H", 0.5, 0.8333, 0.3315], ["H", 0.6667, 0.6667, 0.3315], ["H", 0.6667, 0.1667, 0.3315], ["H", 0.8333, 0.5, 0.3315], ["H", 0.0, 0.8333, 0.3315], ["H", 1.0, 0.3333, 0.3315], ["Ga", 0.0043, 0.4979, 0.9994], ["Ga", 0.1658, 0.8282, 0.0007], ["Ga", 0.9994, 0.9968, 0.0008], ["Ga", 0.1678, 0.3333, 0.0017], ["Ga", 0.3369, 0.669, 0.0001], ["Ga", 0.3322, 0.163, 0.9987], ["Ga", 0.5008, 0.4983, 0.9993], ["Ga", 0.663, 0.8312, 0.9999], ["Ga", 0.4996, 0.9982, 0.9993], ["Ga", 0.6683, 0.3343, 0.9994], ["Ga", 0.8359, 0.6669, 0.9994], ["Ga", 0.8385, 0.1678, 0.0001], ["N", 0.1687, 0.6641, 0.0136], ["N", 0.3329, 0.9976, 0.0129], ["N", 0.1669, 0.1646, 0.0134], ["N", 0.3373, 0.5016, 0.0132], ["N", 0.5004, 0.8343, 0.0139], ["N", 0.499, 0.3309, 0.0126], ["N", 0.6677, 0.6656, 0.0125], ["N", 0.832, 0.9975, 0.0131], ["N", 0.6685, 0.1667, 0.0118], ["N", 0.8377, 0.5006, 0.0125], ["N", 0.0004, 0.8307, 0.0134], ["N", 0.0017, 0.3333, 0.0143], ["Ga", 0.1669, 0.6661, 0.0537], ["Ga", 0.3334, 0.9999, 0.0534], ["Ga", 0.167, 0.1663, 0.0537], ["Ga", 0.3344, 0.5007, 0.0536], ["Ga", 0.5, 0.8337, 0.0538], ["Ga", 0.4995, 0.3329, 0.0532], ["Ga", 0.6668, 0.6666, 0.0533], ["Ga", 0.833, 0.9996, 0.0536], ["Ga", 0.6668, 0.1666, 0.053], ["Ga", 0.8344, 0.5003, 0.0532], ["Ga", 0.9999, 0.8327, 0.0538], ["Ga", 0.0001, 0.3337, 0.0541], ["N", 0.0, 0.5, 0.067], ["N", 0.1667, 0.8333, 0.067], ["N", 0.0, 0.0, 0.067], ["N", 0.1667, 0.3333, 0.067], ["N", 0.3333, 0.6667, 0.067], ["N", 0.3333, 0.1667, 0.067], ["N", 0.5, 0.5, 0.067], ["N", 0.6667, 0.8333, 0.067], ["N", 0.5, 0.0, 0.067], ["N", 0.6667, 0.3333, 0.067], ["N", 0.8333, 0.6667, 0.067], ["N", 0.8333, 0.1667, 0.067], ["Ga", 0.0, 0.5, 0.1075], ["Ga", 0.1667, 0.8333, 0.1075], ["Ga", 0.0, 0.0, 0.1075], ["Ga", 0.1667, 0.3333, 0.1075], ["Ga", 0.3333, 0.6667, 0.1075], ["Ga", 0.3333, 0.1667, 0.1075], ["Ga", 0.5, 0.5, 0.1075], ["Ga", 0.6667, 0.8333, 0.1075], ["Ga", 0.5, 0.0, 0.1075], ["Ga", 0.6667, 0.3333, 0.1075], ["Ga", 0.8333, 0.6667, 0.1075], ["Ga", 0.8333, 0.1667, 0.1075], ["N", 0.1667, 0.6667, 0.1208], ["N", 0.3333, 1.0, 0.1208], ["N", 0.1667, 0.1667, 0.1208], ["N", 0.3333, 0.5, 0.1208], ["N", 0.5, 0.8333, 0.1208], ["N", 0.5, 0.3333, 0.1208], ["N", 0.6667, 0.6667, 0.1208], ["N", 0.8333, 1.0, 0.1208], ["N", 0.6667, 0.1667, 0.1208], ["N", 0.8333, 0.5, 0.1208], ["N", 0.0, 0.8333, 0.1208], ["N", 1.0, 0.3333, 0.1208], ["Ga", 0.1667, 0.6667, 0.1613], ["Ga", 0.3333, 1.0, 0.1613], ["Ga", 0.1667, 0.1667, 0.1613], ["Ga", 0.3333, 0.5, 0.1613], ["Ga", 0.5, 0.8333, 0.1613], ["Ga", 0.5, 0.3333, 0.1613], ["Ga", 0.6667, 0.6667, 0.1613], ["Ga", 0.8333, 1.0, 0.1613], ["Ga", 0.6667, 0.1667, 0.1613], ["Ga", 0.8333, 0.5, 0.1613], ["Ga", 0.0, 0.8333, 0.1613], ["Ga", 1.0, 0.3333, 0.1613], ["N", 0.0, 0.5, 0.1746], ["N", 0.1667, 0.8333, 0.1746], ["N", 0.0, 0.0, 0.1746], ["N", 0.1667, 0.3333, 0.1746], ["N", 0.3333, 0.6667, 0.1746], ["N", 0.3333, 0.1667, 0.1746], ["N", 0.5, 0.5, 0.1746], ["N", 0.6667, 0.8333, 0.1746], ["N", 0.5, 0.0, 0.1746], ["N", 0.6667, 0.3333, 0.1746], ["N", 0.8333, 0.6667, 0.1746], ["N", 0.8333, 0.1667, 0.1746], ["Ga", 0.0, 0.5, 0.2151], ["Ga", 0.1667, 0.8333, 0.2151], ["Ga", 0.0, 0.0, 0.2151], ["Ga", 0.1667, 0.3333, 0.2151], ["Ga", 0.3333, 0.6667, 0.2151], ["Ga", 0.3333, 0.1667, 0.2151], ["Ga", 0.5, 0.5, 0.2151], ["Ga", 0.6667, 0.8333, 0.2151], ["Ga", 0.5, 0.0, 0.2151], ["Ga", 0.6667, 0.3333, 0.2151], ["Ga", 0.8333, 0.6667, 0.2151], ["Ga", 0.8333, 0.1667, 0.2151], ["N", 0.1667, 0.6667, 0.2283], ["N", 0.3333, 1.0, 0.2283], ["N", 0.1667, 0.1667, 0.2283], ["N", 0.3333, 0.5, 0.2283], ["N", 0.5, 0.8333, 0.2283], ["N", 0.5, 0.3333, 0.2283], ["N", 0.6667, 0.6667, 0.2283], ["N", 0.8333, 1.0, 0.2283], ["N", 0.6667, 0.1667, 0.2283], ["N", 0.8333, 0.5, 0.2283], ["N", 0.0, 0.8333, 0.2283], ["N", 1.0, 0.3333, 0.2283], ["H", 0.3333, 1.0, 0.2495], ["H", 0.1667, 0.1667, 0.2495], ["H", 0.3333, 0.5, 0.2495], ["H", 0.5, 0.8333, 0.2495], ["H", 0.6667, 0.6667, 0.2495], ["H", 0.6667, 0.1667, 0.2495], ["H", 0.8333, 0.5, 0.2495], ["H", 0.0, 0.8333, 0.2495], ["H", 1.0, 0.3333, 0.2495], ["Zn", 0.9929, 0.8264, 0.9404], ["O", 0.069, 0.7995, 0.8625], ["O", 0.8059, 0.4898, 0.8525], ["O", 0.7147, 0.9088, 0.8051], ["O", 0.1337, 0.1538, 0.6642], ["O", 0.9905, 0.0089, 0.6189], ["O", 0.6946, 0.2287, 0.8695], ["Ti", 0.8201, 0.8315, 0.644], ["O", 0.6132, 0.323, 0.7819], ["O", 0.3105, 0.3235, 0.709], ["Zn", 0.0502, 0.0367, 0.8943], ["O", 0.6752, 0.6988, 0.6611], ["Ti", 0.6719, 0.5087, 0.9452], ["Zn", 0.3397, 0.506, 0.947], ["O", 0.5349, 0.0238, 0.8155], ["O", 0.6847, 0.1688, 0.661], ["Ti", 0.4366, 0.6466, 0.7525], ["O", 0.968, 0.4659, 0.7771], ["O", 0.3526, 0.5027, 0.6623], ["O", 0.5177, 0.3778, 0.6693], ["O", 0.4811, 0.0598, 0.7248], ["Zn", 0.495, 0.1738, 0.6397], ["Zn", 0.9995, 0.6681, 0.6407], ["Zn", 0.939, 0.2832, 0.7732], ["O", 0.6675, 0.8478, 0.6191], ["Zn", 0.4343, 0.964, 0.6891], ["Zn", 0.7808, 0.1455, 0.893], ["O", 0.1717, 0.8368, 0.6207], ["Zn", 0.7809, 0.4007, 0.8955], ["Zn", 0.6647, 0.4985, 0.6388], ["Ti", 0.7121, 0.0628, 0.8036], ["O", 0.7224, 0.1392, 0.7673], ["O", 0.8896, 0.3261, 0.9128], ["O", 0.3286, 0.8157, 0.9213], ["O", 0.8809, 0.2165, 0.8152], ["O", 0.8819, 0.1817, 0.9628], ["O", 0.4576, 0.7166, 0.8352], ["Zn", 0.9953, 0.8511, 0.6996], ["Zn", 0.4278, 0.8199, 0.8072], ["Zn", 0.3373, 0.3469, 0.6363], ["Zn", 0.6511, 0.745, 0.8279], ["Ti", 0.723, 0.8503, 0.8882], ["Zn", 0.3383, 0.8317, 0.636], ["Ti", 0.0086, 0.3189, 0.9383], ["O", 0.5056, 0.8811, 0.6633], ["O", 0.8697, 0.8904, 0.9122], ["O", 0.5367, 0.762, 0.9018], ["O", 0.2213, 0.6434, 0.8722], ["Ti", 0.1787, 0.4714, 0.8812], ["Zn", 0.2872, 0.2474, 0.8506], ["Zn", 0.8051, 0.4589, 0.7628], ["Zn", 0.9637, 0.7494, 0.7533], ["O", 0.9855, 0.8442, 0.6613], ["Ti", 0.2866, 0.9577, 0.7418], ["O", 0.1528, 0.3238, 0.6198], ["O", 0.4164, 0.482, 0.7681], ["O", 0.8266, 0.1673, 0.619], ["O", 0.1444, 0.647, 0.6653], ["Zn", 0.4987, 0.6641, 0.6382], ["Zn", 0.3756, 0.5134, 0.8316], ["Zn", 0.1669, 0.0019, 0.6396], ["Ti", 0.0034, 0.1657, 0.6443], ["O", 0.1012, 0.1107, 0.8584], ["O", 0.6284, 0.5574, 0.711], ["O", 0.3313, 0.6634, 0.6197], ["O", 0.1609, 0.9476, 0.9122], ["O", 0.5662, 0.5388, 0.8205], ["Zn", 0.8595, 0.349, 0.844], ["O", 0.1806, 0.3376, 0.9636], ["Zn", 0.2859, 0.1595, 0.6897], ["O", 0.3684, 0.9236, 0.8697], ["O", 0.6763, 0.0093, 0.9216], ["Zn", 0.028, 0.2105, 0.8396], ["Zn", 0.8794, 0.6839, 0.861], ["O", 0.6472, 0.8456, 0.962], ["Ti", 0.8372, 0.3351, 0.6451], ["O", 0.7701, 0.0026, 0.8682], ["O", 0.8279, 0.0035, 0.6591], ["Zn", 0.5086, 0.0995, 0.86], ["Zn", 0.3093, 0.9786, 0.9437], ["Ti", 0.1272, 0.655, 0.7028], ["O", 0.6929, 0.4954, 0.9091], ["O", 0.833, 0.6774, 0.6202], ["O", 0.1213, 0.5205, 0.726], ["O", 0.509, 0.0077, 0.6186], ["O", 0.3955, 0.5898, 0.7167], ["O", 0.3116, 0.431, 0.869], ["Zn", 0.1706, 0.5008, 0.6429], ["Zn", 0.5889, 0.4939, 0.7823], ["O", 0.2765, 0.823, 0.7136], ["Zn", 0.2015, 0.4066, 0.72], ["O", 0.5077, 0.5046, 0.6178], ["O", 0.7421, 0.7392, 0.8617], ["O", 0.9127, 0.8804, 0.7326], ["O", 0.8203, 0.47, 0.6649], ["Ti", 0.1896, 0.8198, 0.888], ["O", 0.6097, 0.7728, 0.7541], ["O", 0.4542, 0.2354, 0.841], ["O", 0.3106, 0.1389, 0.9608], ["O", 0.0599, 0.6646, 0.913], ["O", 0.6671, 0.3295, 0.6202], ["O", 0.3294, 0.1757, 0.6196], ["O", 0.5076, 0.5049, 0.9597], ["O", 0.0794, 0.2443, 0.7542], ["O", 0.3347, 0.7043, 0.7758], ["O", 0.1879, 0.4928, 0.9205], ["Ti", 0.5226, 0.8686, 0.9376], ["O", 0.1477, 0.7979, 0.9625], ["O", 0.7021, 0.3366, 0.7298], ["O", 0.3473, 0.054, 0.6676], ["Zn", 0.4682, 0.1656, 0.8051], ["O", 0.1878, 0.0281, 0.7234], ["O", 0.3478, 0.6759, 0.9616], ["O", 0.7779, 0.619, 0.7654], ["O", 0.9806, 0.6759, 0.7137], ["Ti", 0.4559, 0.4819, 0.6918], ["Zn", 0.1397, 0.6214, 0.7656], ["Zn", 0.4223, 0.7753, 0.8727], ["O", 0.9842, 0.3148, 0.6606], ["Ti", 0.169, 0.6583, 0.9396], ["Ti", 0.6643, 0.0098, 0.6439], ["Zn", 0.7196, 0.7139, 0.7348], ["O", 0.672, 0.3666, 0.962], ["O", 0.9819, 0.4886, 0.6202], ["Ti", 0.5941, 0.1875, 0.7512], ["Zn", 0.2391, 0.3331, 0.7793], ["O", 0.1511, 0.81, 0.7629], ["O", 0.3949, 0.0835, 0.7696], ["Zn", 0.6185, 0.4259, 0.842], ["Zn", 0.1607, 0.1616, 0.9476], ["O", 0.0384, 0.4927, 0.9616], ["O", 0.4774, 0.9795, 0.9612], ["O", 0.2243, 0.3277, 0.8174], ["O", 0.8285, 0.6671, 0.9603], ["Zn", 0.7038, 0.4432, 0.697], ["O", 0.9942, 0.9849, 0.9625], ["Zn", 0.0439, 0.0705, 0.7397], ["O", 0.0516, 0.194, 0.9187], ["O", 0.02, 0.3569, 0.8612], ["Zn", 0.8321, 0.9937, 0.9451]]}, "definitions": "The barrier for holes is the channel's valence edge less the insulator's, and that for electrons is the insulator's conduction edge less the channel's. By our own rule, the glass's valence edge passes over one filled level for every 20 anions, which in oxides usually puts it 0.2 to 0.7 eV under the highest, and with nitrogen can put it further. Its conduction edge passes over up to as many empty levels that are spread over fewer than ten atoms.", "run_times": ["r²SCAN and HSE06 on the channel's crystal (4 atoms): 11 s on 16 vCPUs (Intel Xeon).", "melt, quench and vibrations of the glass with PET-MAD, 6 runs (124 atoms): 2,600 to 3,142 s each on 4 vCPUs (AMD EPYC).", "r²SCAN relaxation of the glass in the DFT code, 6 runs (124 atoms): 195 to 1,601 s each on 16 vCPUs (AMD EPYC, Intel Xeon).", "levels of the glass in the DFT code, once with HSE06 and twice with dielectric-dependent PBE0, 6 runs (124 atoms): 443 to 730 s each on 16 vCPUs (AMD EPYC, Intel Xeon).", "melt and quench of the insulator on the channel with PET-MAD, 10 runs (308 atoms): 1,702 to 4,162 s each on 16 vCPUs (AMD EPYC).", "r²SCAN relaxation of the stack in the DFT code, 10 runs (398 atoms): 483 to 1,217 s each on 16 vCPUs (AMD EPYC, Intel Xeon)."]}